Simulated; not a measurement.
{"formula": "AgIrCl6", "space_group": "C2", "property": "lattice thermal conductivity", "of": {"temperature_K": 600}, "method": {"name": "the phonons' Boltzmann equation with three-phonon, four-phonon and isotope scattering but none by spins, and wave-like tunnelling between branches, on forces from r²SCAN+rVV10", "program": "The DFT code, phono3py 4.13 and FourPhonon 1.3, with our own scripts for the force constants", "known_error": "In our tests near 300 K, some in PBEsol, crystals that were too anharmonic for this method or had imaginary modes came out at 0.3 to 4 times the measured value."}, "notes": ["The crystal is taken as perfectly ordered, and any mixing of its elements on one kind of site, as in a solid solution, would usually lower the conductivity, and greatly if their masses differ widely.", "The forces are those of the antiferromagnetic state that was calculated, at 0 K. Heat that the spins carry is left out, and so is their scattering of phonons. That scattering would lower the lattice's part, above all where the spins are disordered. In our test at 300 K, MnF₂, MnO and MnTe, and NiO and Fe₂O₃ with a U, came out at 0.7 to 1.4 times their measured conductivities, but Cr₂O₃ at 3.4 times.", "An element's sites are numbered in the order in which the structure lists them.", "Wavevectors q are in the reciprocal axes of the conventional cell.", "The values leave out spin–orbit coupling.", "The remaining notes are on the crystal's structure and ground state.", "Without a U, the gap in r²SCAN+rVV10 of a compound with moments on an open d shell can be several times too narrow.", "With spin–orbit coupling a gap in r²SCAN+rVV10 is usually too narrow, so it needn't be nearer the real one than the gap without.", "The magnetic orders were compared without spin–orbit coupling, which is strong on Ir, and can change which is lowest.", "r²SCAN+rVV10 can choose the wrong magnetic order, or give one to a crystal that really has none."], "caution": "Some of these results are doubtful; see the notes after them.", "structure": {"cell": {"a": 6.274, "b": 10.861, "c": 5.925, "beta": 110.98}, "sites": [["Ag", "2a", 0, 0, 0], ["Ir", "2a", 0, 0.3326, 0], ["Cl", "4c", 0.2328, 0.1819, 0.2438], ["Cl", "4c", 0.2253, 0.3308, 0.7645], ["Cl", "4c", 0.229, 0.4848, 0.2421]], "relaxed_in": "r²SCAN+rVV10", "starting_structure": "a guess, made by putting other elements into another crystal's structure, and relaxing or resizing it with learned potentials"}, "values": {"conductivity_W_per_m_K": null}, "ground_state": {"method": "r²SCAN+rVV10", "program": "dft", "energy_above_hull_meV_per_atom": 0, "magnetic_order": "antiferromagnetic"}, "notes_on_the_results": {"notes": ["The conductivity isn't settled, since at 600 K the calculated widths of its phonons are on average 8.3% of their frequencies, and we trust this perturbation theory only up to 8%. The fitted force constants give no imaginary phonon.", "Much of the heat would pass by tunnelling between modes, which this method overestimates in a crystal of weakly bound layers, chains or molecules. The solution itself came to 0.60 W/(m K), as a mean over directions. That and the figures below may be far off, and count as no values. In our tests, crystals that were too anharmonic mostly came out at 0.4 to 0.9 times their measured conductivities, but CuI at 4 times. The force constants were fitted to the forces in 86 randomly displaced supercells, without the long-range forces of Born charges, for which the crystal's gap in r²SCAN+rVV10 is too narrow.", "By direction, the solution came to 0.75 W/(m K) along a, 0.71 along b and 0.38 along c, and its principal values are 0.34, 0.71 and 0.75. The lowest lies 2° from the normal to a and b. The lowest isn't settled, since much of it is tunnelling between modes, which this method overestimates across weakly bound layers or chains.", "The heat capacity is 1.72 MJ/(m³ K). In displacements as large as classical thermal motion's, the cubic forces are 26% of the harmonic ones. The strongest bonds set that figure, which says little of a loosely held atom. Over all the modes, most of which carry little heat, the phonons' widths are on average 8.3% of their frequencies. Four-phonon collisions make 22% of the scattering of those that carry the heat.", "Half of the heat is carried by phonons below 30 cm⁻¹, and nine tenths below 76, in a spectrum that reaches 343 and whose widest gap runs from 245 to 279. Half is carried by free paths of over 6.3 nm, in modes that hold 1.3% of the heat capacity. Half is carried by phonons that are faster than 1.4 km/s, and half by those that live longer than 3.9 ps. These medians follow whichever modes still carry the heat, so more scattering can raise them.", "By frequency, in steps of 20 cm⁻¹ from zero, the shares of the heat are 25, 47, 15, 4, 1, 4 and 0%, with 5% above 140. By branch, counted from the lowest at each wavevector, the first 6 carry 24, 31, 30, 3, 2 and 1%, and the other 18 together 9%.", "These are the 8 modes with the largest shares of the heat on this mesh of 1,210 wavevectors, each with its number of equivalent wavevectors, its frequency, speed and lifetime, and their joint share: branch 3 at q = (0, 1/5, 0), ×2, 19 cm⁻¹, 3.0 km/s, 14 ps, 2.2%; branch 3 at q = (1/11, 1/5, 0), ×4, 23 cm⁻¹, 2.8 km/s, 9.6 ps, 2.2%; branch 3 at q = (1/11, 0, 0), ×2, 16 cm⁻¹, 3.0 km/s, 17 ps, 2.2%; branch 3 at q = (1/11, 1/5, −1/11), ×4, 25 cm⁻¹, 2.8 km/s, 7.7 ps, 1.6%; branch 3 at q = (0, 1/5, 1/11), ×4, 21 cm⁻¹, 2.6 km/s, 8.0 ps, 1.5%; branch 3 at q = (1/11, 0, −1/11), ×2, 16 cm⁻¹, 2.8 km/s, 12 ps, 1.3%; branch 2 at q = (0, 1/5, 1/11), ×4, 14 cm⁻¹, 1.8 km/s, 12 ps, 1.0%; branch 3 at q = (0, 0, 1/11), ×2, 14 cm⁻¹, 2.5 km/s, 11 ps, 1.0%. The modes nearest Γ also stand for the longer waves that the mesh misses, so their shares, and those of the lowest frequencies, depend on the mesh. The four-phonon rates are sampled at random, so the lifetime and share of a mode that is scattered mostly that way can be far off.", "It would be 24% higher without four-phonon scattering, the same with one isotope of each element, and 2% lower by relaxation times, which treat every collision as resisting the flow. Tunnelling between modes gives 28% of it, or 0.17 W/(m K), which is left out of the shares of the heat above. Our own correction for the longest sound waves, which phono3py's mesh samples poorly, gives 7% of the conductivity. In grains of 100 nm, whose walls scatter every phonon, it is 0.55 W/(m K), or 92% as much. That includes 0.17 W/(m K) of tunnelling, which was calculated again with the walls' scattering added to the modes' widths. Of the heat in those grains, tunnelling aside, half is carried below 32 cm⁻¹ and nine tenths below 84, and the lowest three branches carry 84%. Tunnelling isn't calculated again for the mean values without four-phonon scattering and with one isotope of each element, but is held at 0.17 W/(m K).", "By the fitted force constants, the lowest optical mode at Γ is 56 cm⁻¹, with 55% of its kinetic energy on Cl (25% on Cl3 and 17% on Cl1) and 38% on Ag; and the lowest mode of the waves that double the cell, at q = (0, 0, 1/2), is 23 cm⁻¹, moving the atoms mostly along b, with 40% of its kinetic energy on Cl (14% on Cl2 and 13% on Cl1), 38% on Ir and 22% on Ag. Under 40 cm⁻¹ the fit can be off by tens of cm⁻¹, and can hide a weak instability. A mode can be low because its atoms are heavy, so these shares needn't show which atom is held most loosely.", "At 600 K its phonons are strongly damped. Heat then also shifts their frequencies, which is left out, and can change the value by a third or more.", "A separate calculation of its harmonic spectrum, by frozen waves, found no imaginary mode at its own wavevectors."]}, "run_times": {"this_property": ["Drawing of randomly displaced supercells: 1 s on 4 vCPUs (AMD EPYC).", "r²SCAN+rVV10 single point, 90 runs (spin-polarised): from 35 s (48 atoms, 18 k-points) to 5.8 min (80 atoms, 36 k-points) on 16 vCPUs, summing to 3.0 h.", "phono3py and FourPhonon, phonon Boltzmann transport with three-phonon scattering and randomly sampled four-phonon processes, after a fit of force constants to given forces (8 atoms, 1,210 three-phonon q-points): 6.2 min on 16 vCPUs (AMD EPYC).", "Together these used 50 vCPU-hours."]}}